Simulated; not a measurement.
{"fragment": "Mo", "formula": "Mo", "face": "tetragonal MoSi₂(112)", "about": "Part of a network of reactions for the thermal atomic layer deposition of MoSi2 on itself. The slab was cut from the crystal at rev-vdW-DF2's lattice (a = 3.215, c = 7.867 Å), and is 8.3 Å thick, with its lowest 57% of atoms held and Si outermost. In rev-vdW-DF2 it had the lowest surface energy of 19 endings of 9 low-index faces that aren't polar, each in its smallest cell, at chemical potentials midway between those of the film's equilibria with its two neighbouring solids. In rev-vdW-DF2's tests of this slab with Cl, CO and an adatom, a finer k-mesh than the energies' moved an energy of adsorption by up to 0.02 eV (1.8%), a wider cell (where the site was the same) by 0.03 eV (2.3%), and more held layers by 0.09 eV (7.4%), where the percentages are of those energies' mean size. Its outer atoms shift off their symmetric places, in patterns that lie within 0.02 eV a cell of one another. The film is taken to be this form of the crystal, though it may grow in another, or be amorphous.", "method": "Plane-wave PAW DFT. rev-vdW-DF2 made the structures and vibrations, from starts that learned potentials proposed, and r²SCAN+rVV10, optB88-vdW and RPBE are single points on those structures. optB88-vdW is close kin to rev-vdW-DF2, so their agreement shows little, and RPBE has no dispersion, so it binds large fragments too weakly. A star marks what is adsorbed. Each fragment is alone in its cell on a clean face, where a film that grows is crowded and rough. Energies are electronic, with no zero-point energy unless they say so. The slab is Mo24Si60, with its lowest 48 atoms held, in a cell of 1.24 nm² by 22.5 Å, with a dipole correction. Its k-mesh is 2×2 shifted for structures and 3×3 for energies, which are extrapolated from a Gaussian smearing of 0.2 eV. Each energy had a search for lower electronic states. rev-vdW-DF2's also tested for a magnet, and the other methods have spin only where it found one. Free molecules and solids were relaxed in rev-vdW-DF2 too, in cells and meshes of their own, and each method has one cutoff for them and the slab. Atoms count as bonded within 1.22 times the sum of their covalent radii plus 0.1 Å, and hollows of different stacking aren't told apart. Wavenumbers are with the slab held still, so by the reduced mass the stretch of a bond to one of its atoms is too low, by up to about half where that atom is much the lighter.", "search": "The learned potential PET-MAD relaxed 32 starts, which were made by docking it at random sites. Another learned potential relaxed 48 more starts. DFT relaxed 2 of the proposed structures.", "known_errors": ["Against 9 binding energies of H, O and small molecules on Ru, Rh and Ir, derived from measurements, the mean absolute error was 0.33 eV (29% of the mean size) in rev-vdW-DF2, 0.49 (43%) in r²SCAN+rVV10, 0.33 (29%) in optB88-vdW and 0.29 (25%) in RPBE. In rev-vdW-DF2, all of them were too strong. RPBE's error is mostly that of NH₃ and two alkanes, which it binds too weakly or not at all. In rev-vdW-DF2, 7 differences between them of over 0.2 eV (0.61 on average) were 25% off, and 100% had the right sign. So rev-vdW-DF2 missed our pass mark (0.2 eV and 25%, with differences under 50% off and 85% right in sign). Trends between faces are barely tested. No measured case had a halogen, a precursor or a large ligand, or was on Mo or a compound.", "A random 75 early fragments were searched again, about three times as hard and from another seed. In rev-vdW-DF2 that found a state over 0.1 eV lower (3% of a mean formation energy) in 6 of them, by at most 0.8 eV. The larger ones among them had had about 50 to 65 starts on PET-MAD, where later ones have 112."], "formation_energy_eV": {"reaction": "Mo(solid) → Mo*", "rev-vdW-DF2": 0.7, "r²SCAN+rVV10": 0.64, "optB88-vdW": 0.71, "RPBE": 0.48, "range": "0.23 eV, 36% of their mean size (0.07 eV without RPBE)", "signs": "agree"}, "in_rev-vdW-DF2": {"bonded": "Mo to 2 Mo and 5 Si", "bonds_to_the_slab_Å": {"Mo1–Si(s)": [2.47, 2.47, 2.48, 2.49, 2.5], "Mo1–Mo(s)": [3.2, 3.21]}, "bader_charge_e": 0.06, "work_function_eV": {"clean": 4.58, "with_it": 4.38}, "d_band_centre_of_the_bonded_atoms_when_clean_eV": -0.28, "largest_move_of_a_slab_atom_Å": 0.3, "wavenumbers_cm-1": "159 179 210", "poses_and_their_eV_above_it_on_the_structures_mesh": [["Mo to 2 Mo and 5 Si", 0.0], ["Mo to 1 Mo and 3 Si", 1.34]], "structure_Å": "Mo1 0.00 0.00 0.70; Si(s) 0.05 0.06 -1.77; Mo(s) -0.74 2.50 -1.16; Mo(s) 2.50 -0.73 -1.16; Si(s) -1.55 -1.55 -0.51; Si(s) 1.61 1.60 -0.31; Si(s) -2.24 0.85 0.10; Si(s) 0.85 -2.24 0.10"}, "run_times": ["a search for a fragment's poses with the learned potential PET-MAD (85 atoms): 73 s on 16 vCPUs (AMD EPYC).", "relaxations with a learned potential, and not DFT (85 atoms): 4 s on one shared H100.", "rev-vdW-DF2 relaxation of a slab, 3 runs (84 to 85 atoms): 23 to 90 s each on 16 vCPUs (AMD EPYC).", "rev-vdW-DF2 single point on a slab, with a search for lower electronic states, 3 runs (84 to 85 atoms): 14 to 167 s each on 16 vCPUs (AMD EPYC).", "r²SCAN+rVV10 single point on a slab, with a search for lower electronic states, 2 runs (84 to 85 atoms): 67 to 126 s each on 16 vCPUs (AMD EPYC).", "optB88-vdW single point on a slab, with a search for lower electronic states, 2 runs (84 to 85 atoms): 27 to 36 s each on 16 vCPUs (AMD EPYC).", "RPBE single point on a slab, with a search for lower electronic states, 2 runs (84 to 85 atoms): 15 to 23 s each on 16 vCPUs (AMD EPYC).", "rev-vdW-DF2 force constants of an adsorbate by finite differences in the DFT code (85 atoms): 72 s on 16 vCPUs (AMD EPYC)."]}